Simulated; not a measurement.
{"film": "amorphous InGaZnO₄ of low density (4.75 g/cm³)", "defect": "one added H", "method": "Plane-wave PAW DFT in VASP 6.6.1, with the potentials In_d, Ga_d_GW, Zn, O and H, at 450 eV, in a periodic amorphous cell of about 72 metal atoms, made self-consistent at the one k-point (¼, ¼, ¼). Each run begins with a rough one in PBEsol, which in a charged cell gives a BRMIX warning, as it starts from neutral atoms. Every run is a single point at a structure that r²SCAN relaxed in our DFT code, in a cell that a learned potential had quenched. A defect's structure is a minimum from a search about one site. It needn't be the lowest there, nor its charge the stable one. The cell has one defect for about 100 O, and a uniform background cancels any charge. Its O are matched to the perfect film's by the least movement, which also names any vacant site, and a distance from the defect is from the nearest of that site and its H. r²SCAN and LAK are meta-GGAs, and HSE06 is a screened hybrid. A shift is a core electron's binding energy, as XPS sees it, less its element's mean in the perfect cell. An initial-state shift has no hole, and is that of the depth of r²SCAN's 1s level, for the metals too. A shift with the hole comes from the cost in total energy of taking an electron from one atom's O 1s, In 3d, Ga 2p or Zn 2p shell and out of the cell, while the valence electrons relax, without spin, and the atoms and the other core electrons are held. That cost less the 1s level's depth is set against its mean over eight O, or two atoms of that metal, drawn at random from the perfect cell, and the difference is added to the initial-state shift. A defect's cell is aligned with the perfect one on the levels of the half of the atoms that lie furthest from the defect. The atoms described are any hydroxyl's O, the nearest metal to any H on metal and, where electrons are trapped, the nearby metal or pair of metals whose spheres gain most s electrons in r²SCAN. Beside an H, those must also match the metals that hold the electrons in our DFT code. If that leaves no O or no metal, the most changed one is added, which is that within 4 Å whose 1s level the defect moves most, up or down. In, Ga and Zn count as bonded to O within 2.65, 2.35 and 2.5 Å, and to H within 2.45, 2.2 and 2.25, and H to O within 1.3.", "film's_making": "The film is modelled by 8 cubic, periodic and stoichiometric cells of 168 atoms, with no surface and no hydrogen of their own. A learned potential cooled each from a melt, at 10 K/ps from 1,900 to 700 K, in a swollen box that it then released, which left it less dense, with wider voids. r²SCAN relaxed the cells to zero pressure, though a cube keeps a shear stress of about 1 GPa, and aged them: it put a vacancy (neutral, and +2) or a proton at each O, or a hydride beside each metal atom, relaxed, undid that and relaxed again, and kept any form that was over 0.04 eV lower with no O–O or metal–metal bond. A wider search can still find lower ones. A sputtered or ALD film isn't made so, and its structure may differ.", "known_errors": "An initial-state shift can have the wrong sign beside a defect: in our first 450 or so defects, r²SCAN's hole added 0.4 to 1.0 eV at a hydroxyl, and took 0.3 to 1.0 eV from a metal with trapped electrons, 0.2 ± 0.1 from a hydride's metal and 0.1 ± 0.2 from an O beside a vacancy. Beside a charged defect that was alone, with no free carriers, the shifts would be roughly 0.2 eV higher for each positive charge and lower for each negative one, which can be 100% of them, and that isn't added. The few drawn atoms leave the zero of the shifts with a hole unsure by about 0.04 eV, or 8% of a shift of 0.5 eV. In five defects' cells, a cutoff of 600 eV or four k-points moved r²SCAN's shifts by at most 0.01 eV, or 2% of their mean size. Between gases, such shifts were within about 5% of those of PySCF with all electrons, though each metal had only two or three gases. No larger cell was tried, and no second code has repeated a film.", "lab_check": "Against hydroxyls' measured O 1s shifts in eight crystalline hydroxides and oxyhydroxides, r²SCAN's were 14% (0.16 eV) off on average, mostly too small, which passes our bar of 25%. LAK's and HSE06's were 12% off. In amorphous InGaZnO₄, ZnGa₂O₄ and ZnAl₂O₄, seven separations of O 1s from a metal's line, less the same in that metal's own oxide, were 92% (0.23 eV) off in r²SCAN, which misses that bar, though the sources themselves scatter by 0.1 to 0.3 eV. The shifts of metal–metal bonds in GaSe and InSe had the right sign and were 33% too small, but are too few for a test. No shift at a vacancy or a hydride was checked.", "series": "XPS shifts: added H atoms in amorphous InGaZnO₄ of low density (4.75 g/cm³)", "cell": {"name": "cell 7, site 130", "atoms_with_no_defect": "In24 Ga24 Zn24 O96", "side_Å": 13.74, "film's_density_g/cm³": 4.75}, "charge": "+1", "hydrogen_is": "a hydroxyl", "atoms_within_4_Å_of_the_defect_or_described_below,_by_their_numbers_in_this_cell,_xyz_in_Å": "H 168: 0.00 0.00 0.00; O 120: 0.08 -0.14 0.95; O 140: -1.05 -0.71 -2.01; Ga 37: 0.07 -1.89 1.44; Zn 61: -0.08 1.41 2.17; O 130: -2.12 1.73 -0.04; O 129: 0.46 2.77 0.91; O 90: -0.55 -2.94 0.06; Ga 38: -1.41 -2.42 -1.45; In 20: -2.06 1.24 -2.10; Ga 39: -2.91 0.98 1.40; O 72: 1.71 -2.71 1.44; O 119: -1.89 0.96 2.95; O 160: -1.01 -2.45 2.76; O 85: -3.49 -0.73 1.41; In 18: -1.18 3.65 -0.09; O 100: 1.17 1.17 3.61", "about_this_form": ["The film doesn't go back once this defect is undone, so its changes include a lasting rearrangement."], "atoms": [{"line": "O 1s of atom 120", "is": "a hydroxyl's O", "neighbours_(and_how_many_O_each_metal_has)": "Ga at 1.81 Å (4 O), Zn at 1.98 Å (4 O); H at 0.966 Å", "from_the_defect_Å": 0.97, "in_the_perfect_film": "Ga at 1.77 Å (4 O), Zn at 1.94 Å (4 O), Zn at 1.96 Å (3 O)", "moved_from_there_Å": 0.75, "initial-state_shift_in_r²SCAN_eV": 0.6, "of_which_the_change_from_the_perfect_film_eV": 1.44, "shift_with_the_hole_eV": {"r²SCAN": 1.65, "LAK": 1.74, "HSE06": 1.67}}, {"line": "Ga 2p of atom 37", "is": "the most changed metal within 4 Å", "neighbours": "O at 1.79, 1.81, 1.84 and 1.84 Å; nearest metal In at 2.97 Å", "from_the_defect_Å": 2.38, "in_the_perfect_film": "O at 1.77, 1.82, 1.85 and 1.88 Å; nearest metal In at 3.03 Å", "moved_from_there_Å": 0.16, "initial-state_shift_in_r²SCAN_eV": -0.29, "of_which_the_change_from_the_perfect_film_eV": 0.41, "shift_with_the_hole_eV": {"r²SCAN": -0.16, "LAK": -0.17, "HSE06": -0.19}}], "other_atoms_within_4_Å": {"columns": "the atom (and its neighbours), its distance from the defect in Å, its initial-state shift in r²SCAN, and the change in that from the perfect film, in eV", "rows": ["O 140 (In2Ga) 2.37 -0.36 0.11", "Zn 61 (4 O) 2.59 -0.52 0.12", "O 130 (In2Ga) 2.73 -0.16 -0.05", "O 129 (In2Zn) 2.95 -0.47 0.10", "O 90 (InGa2) 2.99 -0.09 0.17", "Ga 38 (4 O) 3.15 -0.42 0.11", "In 20 (5 O) 3.19 -0.34 -0.02", "Ga 39 (4 O) 3.38 -0.09 -0.06", "O 72 (InGa2) 3.51 -0.06 0.07", "O 119 (InGaZn) 3.63 -0.04 -0.06", "O 160 (In2Ga) 3.83 -0.17 0.16", "O 85 (InGaZn) 3.83 0.16 -0.02", "In 18 (5 O) 3.84 -0.20 0.00", "O 100 (GaZn2) 3.97 -0.27 0.10"]}, "initial-state_shifts_in_r²SCAN_of_the_cell's_95_O_other_than_a_hydroxyl's": {"mean_change_from_the_perfect_film_of_the_9_within_4_Å_eV": 0.06, "greatest_eV": {"here": 0.81, "at_the_same_sites_in_the_perfect_film": 0.76}, "number_over_+0.8_eV": {"here": 1, "at_the_same_sites_in_the_perfect_film": 0}}, "rough_addition_to_the_shifts_beside_the_defect_if_it_were_alone,_with_no_background_or_free_carriers,_as_a_point_charge_in_the_film's_calculated_static_permittivity_eV": 0.3, "mean_seconds_for_one_hole_on_16_vCPUs,_with_the_last_two_starting_from_r²SCAN's_orbitals": {"the start in PBEsol": 366, "r²SCAN": 598, "LAK": 678, "HSE06": 2934}, "run_times": ["r²SCAN ground state, with core levels and field gradients, in VASP, 2 runs (168 to 169 atoms): 893 to 931 s each on 16 vCPUs (AMD EPYC, Intel Xeon).", "single points with a core hole in r²SCAN, then LAK, then HSE06, in VASP, 2 runs (169 atoms): 3,972 to 5,184 s each on 16 vCPUs (AMD EPYC, Intel Xeon).", "LAK ground state, with core levels and field gradients, in VASP (169 atoms): 1,027 s on 16 vCPUs (AMD EPYC).", "HSE06 ground state, with core levels and field gradients, in VASP (169 atoms): 4,671 s on 16 vCPUs (Intel Xeon)."]}